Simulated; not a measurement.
{"what": "the As 3d XPS line, atom by atom", "series": ["the As 3d line in this stack, by the atom's bonds and depth, with typical atoms of the commonest and the most unlike bondings"], "stack": "Al₂O₃ on In-terminated InAs(001)", "model": "The clean cell has 256 atoms and is 12.2 × 12.2 Å in the plane. It repeats 16 Å of InAs and 13 Å of amorphous Al₂O₃, with no vacuum. The cell is a periodic stack of 16 Å of InAs(001), at its own r²SCAN lattice in the plane, and 13 Å of amorphous Al₂O₃, of about 3.2 g/cm³. The channel's two faces have 34 In–O and 2 In–H bonds. The film has just enough oxygen to close every shell. The learned potentials NEP89 and PET-MAD melted the film and cooled it over about 140 ps, with restraints that kept the faces' chosen bonds, the layers and a small dipole, and kept it from crystallising. It was chosen from several such quenches for a clean gap and a weak field in the channel, in r²SCAN. r²SCAN made and undid 24 defects in it, to let it settle, and relaxed its atoms and its period. A real interface has many local structures, and this is only one model.", "method": "XPS binding energies by ΔSCF in VASP 6.6.1, with plane waves to 420 eV and PAW potentials, in the screened hybrid HSE06, the meta-GGA r²SCAN and the GGA PBEsol, each self-consistent. A binding energy is the total energy with one core electron taken from one atom, less the ground state's, with the atoms held. The valence electrons relax about the hole. The hole is spherical and has no spin, and the other core electrons are frozen, so there are no multiplets, spin–orbit splittings, satellites or widths. The structures were relaxed beforehand in our DFT code's HSE06. The runs have the one k-point (¼, ¼, ¼). The electron leaves the cell, and the hole's periodic images are removed by this study's own solution of Komsa and Pasquarello's model, with the layers' calculated optical permittivities. That leaves a lone hole at its nearest interface, with the thick layer on each side going on for ever, and with any layer of under 8.5 Å between them as it is. No layer has free carriers. The PAW files are Al_GW, As_GW, H, In_d and O. VASP's warning from BRMIX comes once, as a charged cell's run starts from neutral atoms' densities, and is harmless there. Where mixing didn't settle, a run went on by direct minimisation, and any error from FEXCP is that first try's.", "known_errors": "Against measurements, this study's HSE06 values (r²SCAN's at metals) were off on average by 0.32 eV (28.4%) in 55 shifts of atoms at interfaces or defects (with the right sign in 50 of the 51 of 0.3 eV or more), 0.33 eV (12.1%) in 16 shifts between layers (with the right sign in 16 of the 16 of 0.3 eV or more) and 0.42 eV (42% of a typical shift of 1 eV) in 38 lines counted from another element's or from a metal's Fermi level. Our marks are 25% with nine right signs in ten for each of the first two groups, and 0.5 eV for the third. By those, the first misses. Without GeO₂'s values, whose miss led us to change Ge's PAW file, the first group was 0.29 eV (26.6%) off, and the first misses. 49 more measured values have no calculated one. A measured peak's assignment to a bonding is itself often inferred, and some were measured on another shell, as Ga's and Ge's 3d. Of the shifts in the first two groups, As's 2 were 0.53 eV (54%) off. As a test of the frozen core, HSE06's shifts between gas molecules were set against all-electron ΔSCF in PySCF: As 3d was, in one shift, 0.16 eV (4%) too large. In r²SCAN, a cell of twice the area moved six shifts in three clean stacks by up to 0.04 eV (4% of a shift of 1 eV), and a 4 × 4 mesh of k-points by up to 0.01. A shift between two layers includes this model's interface dipole. Its error can only be judged from the band offsets, which have the functional's own error too. In our DFT code's HSE06 its barrier for holes from InAs into amorphous Al₂O₃, as a mean over its interfaces, is 0.59 eV (22%) under the median of 2 laboratories' measurements.", "conventions": "A shift is positive where the binding energy is higher, and counts from a layer's mean line in the clean stack: As 3d from that of the InAs. A mean line is that of the layer's regular inner atoms, with their mean initial state and the mean screening of up to three of them. A shift's initial-state part is that of the core's Kohn–Sham level in the ground state, and its final-state part is the rest, which comes from how the hole is screened. Each binding energy is calculated as a difference from the same line in a gas. A shift uses no measured value. The valence edge of InAs is its bulk's, at the layer's middle in the clean stack, in each functional's own bands, and a crystal's includes spin–orbit coupling. Its distance from this cell's last filled level is our DFT code's, with r²SCAN's for PBEsol. A measurement from the Fermi level is higher by that level's height over the edge. An IAO charge is an atom's charge in our DFT code's intrinsic atomic orbitals, in HSE06, without the hole. Atoms keep their numbers in the clean stack. A depth counts from the plane that divides two layers, which an interface's own atoms can lie on either side of. Interface 1 is the upper cation-terminated (001) face of InAs under Al₂O₃. Interface 2 is the lower cation-terminated (001) face of InAs under Al₂O₃.", "mean_lines": [{"line": "As 3d", "layer": "InAs", "inner_atoms": 24, "of_which_a_hole_counts_in_the_mean": 1, "shift_eV": "the zero", "As 3d binding energy from the valence edge of InAs, less that of gaseous AsH₃ from the vacuum, eV": {"HSE06": -8.62, "r²SCAN": -8.54, "PBEsol": -8.17}, "standard_deviation_of_their_initial_state_shifts_in_PBEsol_eV": 0.03, "slope_of_the_layer's_initial_state_shifts_along_z_in_PBEsol_eV_per_nm": 0.02, "part of the line that is screening by the other layers, in the continuum model, eV": 0.02}], "atoms_with_a_hole": [{"atom": "As9", "place": "1.7 Å into the InAs from interface 2", "bonds_angstrom": {"In18": 2.667, "In4": 2.691, "In19": 2.742, "In1": 2.906}, "iao_charge": -0.28, "As 3d shift, eV": {"HSE06": 0.07, "r²SCAN": 0.05, "PBEsol": 0.03}, "parts_of_PBEsol's_shift_eV": {"initial_state": 0.1, "final_state": -0.07}}, {"atom": "As46", "place": "8.2 Å into the InAs from interface 2", "bonds_angstrom": {"In33": 2.632, "In49": 2.636, "In38": 2.643, "In54": 2.643}, "iao_charge": -0.26, "As 3d shift, eV": {"HSE06": -0.01, "r²SCAN": -0.01, "PBEsol": -0.01}, "parts_of_PBEsol's_shift_eV": {"initial_state": -0.01, "final_state": 0.0}}], "agreement_of_the_functionals_on_those_shifts": {"margin": 0.1, "all methods": {"on_each_atom's_sign": {"agree": 0, "disagree": 0, "too_close_to_tell": 2}, "on_each_pair's_order": {"agree": 0, "disagree": 0, "too_close_to_tell": 1}}, "r²SCAN against HSE06": {"on_each_atom's_sign": {"agree": 0, "disagree": 0, "too_close_to_tell": 2}, "on_each_pair's_order": {"agree": 0, "disagree": 0, "too_close_to_tell": 1}, "mean_difference": -0.01, "mean_absolute_difference_as_percent_of_the_mean_size": null, "mean_absolute_difference_in_changes_between_atoms_as_percent_of_their_mean_size": null}, "PBEsol against HSE06": {"on_each_atom's_sign": {"agree": 0, "disagree": 0, "too_close_to_tell": 2}, "on_each_pair's_order": {"agree": 0, "disagree": 0, "too_close_to_tell": 1}, "mean_difference": -0.02, "mean_absolute_difference_as_percent_of_the_mean_size": null, "mean_absolute_difference_in_changes_between_atoms_as_percent_of_their_mean_size": null}}, "PBEsol's initial-state shifts of all the As atoms, with no hole": [{"layer": "InAs", "bonded_to": "four In", "atoms": 40, "mean_eV": -0.03, "range_eV": [-0.42, 0.19]}], "median minutes for one hole on 32 CPUs, with each functional starting from the last one's orbitals": {"PBEsol": 6.2, "r²SCAN": 8.3, "HSE06": 41.9}, "run_times": ["single points of the ground state in VASP, in PBEsol, then r²SCAN, then HSE06 (256 atoms): 3,661 s on 32 vCPUs (AMD EPYC).", "single points with a core hole in VASP, in PBEsol, then r²SCAN, then HSE06, 2 runs (256 atoms): 3,204 to 3,561 s each on 32 vCPUs (AMD EPYC)."]}